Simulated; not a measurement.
{"formula": "La6GaSn", "space_group": "P4/mmm", "property": "orbital make-up of the electronic states", "method": {"name": "r²SCAN, with Löwdin's projections of the states", "program": "our DFT code", "known_error": "In our tests on 61 crystals, our DFT code and VASP agreed within 0.05 eV on a centre and 1 point on a share nine times in ten, but another choice of orbitals often changes a share by 10 to 60% of itself, and typically moves a centre by 0.1 eV, or by 0.3 for an early metal's d and 0.7 for a metal's p."}, "notes": ["Our DFT code projects the states on free atoms' orbitals, made orthogonal by Löwdin's method, and our own script averages over energy, so counts and shares are approximate.", "A shell's centre is the mean energy of the middle 80% of its filled states, over all its element's atoms, and its marks are the means around their 10% and 90% points. Its count includes its share of the bonds, so a formally empty shell has one too.", "Energies are from the Fermi level, and states are counted down to −12 eV, or −17 for La 5d, Ga 4s, Ga 4p, Sn 5s and Sn 5p. A shell may have gaps between its marks, so its centre is a mean and needn't be a level. Weight in a distant band can pull a mark far out, and the centre too.", "Densities of states are of both spins, and are converged to about 5%, except beside narrow peaks and in dips. Those at the Fermi level are averaged over about 0.1 eV, so beside a steep edge they take in its tail.", "The rest of the states lies in shells that aren't named, such as most elements' outer s, or in no orbital, as between the atoms. Most metals' empty p shells aren't projected on, so their neighbours' counts and shares take in part of that weight.", "The d shell of La is wide enough to take in part of the neighbours' states, so its weight in the filled states and at the Fermi level can be too high.", "The f shell of La is empty in the free atom, so its count is mixed in from other states, and its weight in the filled states and at the Fermi level depends much on the projection.", "These states are calculated without spin–orbit coupling, which would split Sn 5p."], "caution": "The crystal's structure or ground state is in some doubt; see the notes after the results.", "values": {"filled_shells": {"La 5d": {"electrons_per_atom": 2.3, "centre_eV": -1.16, "lower_mark_eV": -3.6, "upper_mark_eV": -0.2}, "La 4f": {"electrons_per_atom": 0.1, "centre_eV": -0.84, "lower_mark_eV": -2.3, "upper_mark_eV": -0.1}, "Ga 4s": {"electrons_per_atom": 1.2, "centre_eV": -5.63, "lower_mark_eV": -5.8, "upper_mark_eV": -5.1}, "Ga 4p": {"electrons_per_atom": 2.2, "centre_eV": -1.13, "lower_mark_eV": -2.0, "upper_mark_eV": -0.4}, "Sn 5s": {"electrons_per_atom": 1.3, "centre_eV": -7.11, "lower_mark_eV": -7.3, "upper_mark_eV": -6.6}, "Sn 5p": {"electrons_per_atom": 2.8, "centre_eV": -1.88, "lower_mark_eV": -2.6, "upper_mark_eV": -0.9}}, "states_at_the_fermi_level_per_eV_per_atom": 1.16, "mean_states_per_eV_per_atom_in_ranges_from_the_fermi_level": {"−1.5 to 0 eV": 1.13, "−0.3 to 0 eV": 1.12, "0 to 0.3 eV": 1.16, "0 to 1.5 eV": 1.35}, "shares_at_the_fermi_level_percent": {"La 5d": 79, "La 4f": 8, "Ga 4p": 4, "Sn 5p": 2, "the rest": 7}, "states_at_the_fermi_level_per_eV_per_atom_of_its_element": {"La 5d": 1.22, "La 4f": 0.13, "Ga 4s": 0.012, "Ga 4p": 0.33, "Sn 5s": 0.011, "Sn 5p": 0.2}}, "structure": {"cell": {"a": 5.004, "c": 9.98}, "sites": [["La", "1a", 0, 0, 0], ["La", "1b", 0, 0, 0.5], ["La", "4i", 0, 0.5, 0.2443], ["Ga", "1c", 0.5, 0.5, 0], ["Sn", "1d", 0.5, 0.5, 0.5]], "relaxed_in": "r²SCAN", "starting_structure": "a calculated one from the Alexandria database"}, "ground_state": {"method": "r²SCAN", "program": "our DFT code", "energy_above_hull_meV_per_atom": 47, "magnetic_order": "ferromagnetic", "kind_of_order_is_decided_in_this_method": false}, "notes_on_the_results": {"notes": ["Within 1.5 eV of the Fermi level the density of states, per eV and atom and averaged over about 0.1 eV, is highest (1.90) at +1.05 eV. Within 1.5 eV of the Fermi level it is lowest (0.81) at −0.55 eV.", "The remaining notes are on the crystal's structure and ground state.", "The magnetic order is undecided, since the lowest states are too close to rank with confidence. DFT often gives a metal weak moments that the real one lacks, so this one's may not be real."]}, "run_times": {"this_property": ["Our DFT code, r²SCAN single point with density of states, 2 runs (8 atoms, 1,183-point k-mesh for the density of states, spin-polarised): 39 s (196 k-points) and 75 s (726 k-points) on 16 vCPUs (AMD EPYC)."]}}